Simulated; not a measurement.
{"formula": "RbAgMnBr6", "space_group": "P312", "property": "orbital make-up of the electronic states", "method": {"name": "r²SCAN+U+rVV10 (U = 1.7 eV on Mn), with Löwdin's projections of the states", "program": "our DFT code", "known_error": "In our tests on eleven compounds of Cr to Ni, VASP's U, which acts on other orbitals than our DFT code's, gave the d states 1 to 9 points more of the valence edge, in one made the lowest empty state another band's, and moved the d states' centre up by up to 0.4 eV and the anion's p down by up to 0.6 in the five where those were compared, while another choice of orbitals often changes a share by 10 to 60% of itself."}, "notes": ["Our DFT code projects the states on free atoms' orbitals, made orthogonal by Löwdin's method, and our own script averages over energy, so counts and shares are approximate.", "A shell's centre is the mean energy of the middle 80% of its filled states, over all its element's atoms, and its marks are the means around their 10% and 90% points. Its count includes its share of the bonds, so a formally empty shell has one too.", "Energies are from the valence-band top, and states are counted down to −12 eV, or −17 for Rb 4p and Br 4p. A shell may have gaps between its marks, so its centre is a mean and needn't be a level. Weight in a distant band can pull a mark far out, and the centre too.", "The U lowers the filled states of the shell that it acts on and raises the empty ones, so these figures depend on its size.", "The shares of the highest filled and the lowest empty state are means over any states that are degenerate with them. Those within 0.3 eV can differ, since a flatter band nearby can outweigh that state.", "The rest of the states lies in shells that aren't named, such as most elements' outer s, or in no orbital, as between the atoms. Most metals' empty p shells aren't projected on, so their neighbours' counts and shares take in part of that weight.", "These states are calculated without spin–orbit coupling, which would split Br 4p and Rb 4p.", "The remaining notes are on the crystal's structure and ground state.", "r²SCAN+U+rVV10 can choose the wrong magnetic order, or give one to a crystal that really has none."], "caution": "The crystal's structure or ground state is in some doubt; see the notes after the results.", "structure": {"cell": {"a": 6.858, "c": 7.447}, "sites": [["Rb", "1a", 0, 0, 0], ["Ag", "1d", "1/3", "2/3", 0.5], ["Mn", "1f", "2/3", "1/3", 0.5], ["Br", "6l", 0.3774, 0.0034, 0.7081]], "relaxed_in": "r²SCAN+U+rVV10 (U = 1.7 eV on Mn)", "starting_structure": "a calculated one from the Alexandria database"}, "values": {"filled_shells": {"Rb 4p": {"electrons_per_atom": 6.0, "centre_eV": -9.58, "lower_mark_eV": -9.6, "upper_mark_eV": -9.5}, "Ag 4d": {"electrons_per_atom": 9.5, "centre_eV": -3.87, "lower_mark_eV": -4.7, "upper_mark_eV": -1.8}, "Mn 3d": {"electrons_per_atom": 5.2, "centre_eV": -3.28, "lower_mark_eV": -4.1, "upper_mark_eV": -1.0}, "Br 4p": {"electrons_per_atom": 5.5, "centre_eV": -1.86, "lower_mark_eV": -3.9, "upper_mark_eV": -0.5}}, "shares_within_0.3_eV_of_the_valence_band_top_percent": {"Br 4p": 77, "Mn 3d": 13, "Ag 4d": 9, "the rest": 2}, "shares_within_0.3_eV_of_the_conduction_band_bottom_percent": {"Br 4p": 75, "Ag 4d": 21, "Mn 3d": 2, "the rest": 2}, "shares_of_the_highest_filled_state_percent": {"Br 4p": 78, "Mn 3d": 17, "Ag 4d": 4, "the rest": 1}, "shares_of_the_lowest_empty_state_percent": {"Br 4p": 75, "Ag 4d": 23, "the rest": 2}, "other_spins_edge_below_the_valence_band_top_eV": 0.17, "other_spins_edge_above_the_conduction_band_bottom_eV": 3.94, "top_and_bottom_have_opposite_spins": false}, "ground_state": {"method": "r²SCAN+U+rVV10", "program": "our DFT code", "energy_above_hull_meV_per_atom": 109, "magnetic_order": "ferrimagnetic", "kind_of_order_is_decided_in_this_method": false}, "notes_on_the_results": {"notes": ["The highest energy at which Rb 4p holds most of the states is −9.52 eV, and the next band begins 4.65 eV above that.", "The remaining notes are on the crystal's structure and ground state.", "The magnetic order is undecided, since the lowest states are too close to rank with confidence.", "The electrons with a U may settle in several states, and this is the lowest that a search found in this cell.", "The crystal has moments on Ag, which has no U, and in our tests on such compounds so narrow a gap in r²SCAN+U+rVV10 was typically a seventh of HSE06's."]}, "run_times": {"this_property": ["Our DFT code, r²SCAN+U+rVV10 single point with density of states (9 atoms, 100 k-points, 800-point k-mesh for the density of states, spin-polarised): 88 s on 16 vCPUs (Intel Xeon)."]}}